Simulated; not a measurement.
{"formula": "LaAu4Al8Ge", "space_group": "I4/mmm", "property": "Mössbauer parameters", "of": {"nucleus": "197Au"}, "method": {"name": "r²SCAN", "program": "dft", "known_error": "Those of linear gold(I) were 11 to 38% too small, and those of square-planar gold(III) up to 1.9 mm/s off, most of all where the measured one is near zero."}, "notes": ["Spin–orbit coupling is left out, which can move the gradients at and beside Au. In our tests it moved some heavy elements' by next to nothing, and Bi's in Bi₂Se₃ by over half.", "The line was fitted to shifts from −1.47 to +2.45 mm/s, so one outside that range may be further off."], "caution": "Some of these results are doubtful; see the notes after them.", "structure": {"cell": {"a": 6.073, "c": 28.672}, "sites": [["La", "4d", 0, 0.5, 0.25], ["Au", "2a", 0, 0, 0], ["Au", "2b", 0, 0, 0.5], ["Au", "4e", 0, 0, 0.2043], ["Au", "8g", 0, 0.5, 0.1039], ["Al", "16m", 0.2473, 0.2473, 0.1539], ["Al", "16m", 0.2497, 0.2497, 0.4483], ["Ge", "4e", 0, 0, 0.2939]], "relaxed_in": "r²SCAN", "starting_structure": "a guess, made by putting other elements into another crystal's structure, and relaxing or resizing it with learned potentials"}, "values": {"sites": {"Au1": {"isomer_shift_mm_per_s": null, "quadrupole_splitting_mm_per_s": -0.44, "Vzz_1e21_V_per_m2": -4.18, "asymmetry": 0, "Vzz_axis": "along c"}, "Au2": {"isomer_shift_mm_per_s": null, "quadrupole_splitting_mm_per_s": -0.52, "Vzz_1e21_V_per_m2": -4.9, "asymmetry": 0, "Vzz_axis": "along c"}, "Au3": {"isomer_shift_mm_per_s": null, "quadrupole_splitting_mm_per_s": 0.33, "Vzz_1e21_V_per_m2": 3.07, "asymmetry": 0, "Vzz_axis": "along c (towards a neighbouring Ge)"}, "Au4": {"isomer_shift_mm_per_s": null, "quadrupole_splitting_mm_per_s": 0.84, "Vzz_1e21_V_per_m2": 7.91, "asymmetry": 0.06, "Vzz_axis": "along c"}}}, "ground_state": {"method": "r²SCAN", "program": "dft", "energy_above_hull_meV_per_atom": 0, "magnetic_order": "none"}, "notes_on_the_results": {"notes": ["The parameters are for atoms at rest. Velocities are for the γ ray of 77.3 keV. The splitting has the sign of eQVzz, for the ground level's tabulated quadrupole moment Q of +547 mb (Stone, IAEA, INDC(NDS)-0833, 2021). A site's number counts its element's sites in the structure's order.", "At Au1 the isomer shift comes out as +5.54 mm/s.", "At Au1, a coarser mesh of k-points changes the quadrupole splitting by 0.09 mm/s.", "At Au2 the isomer shift comes out as +5.49 mm/s.", "At Au2, a coarser mesh of k-points changes the quadrupole splitting by 0.10 mm/s.", "At Au3 the isomer shift comes out as +4.97 mm/s.", "At Au3, a coarser mesh of k-points changes the quadrupole splitting by 0.07 mm/s.", "At Au4 the isomer shift comes out as +5.55 mm/s.", "At Au4, a coarser mesh of k-points changes the quadrupole splitting by 0.17 mm/s.", "By Löwdin's projections in the DFT code, Au1's d orbitals hold 9.49 electrons, and dxy + dx²−y² − (dxz + dyz)/2 − dz² is 0.00, with z along the axis of Vzz; Au2's d orbitals hold 9.48 electrons, and dxy + dx²−y² − (dxz + dyz)/2 − dz² is 0.00, with z along the axis of Vzz; Au4's d orbitals hold 9.49 electrons, and dxy + dx²−y² − (dxz + dyz)/2 − dz² is −0.02, with z along the axis of Vzz. These counts move charge from anions to cations, so they compare only between sites with like neighbours, and to about 0.03 electron. A positive imbalance makes Vzz more positive, but uneven p orbitals, which aren't counted, often outweigh it.", "The isomer shift is against a source in Pt, from the density at the nucleus by a straight line that is fitted to the measured shifts of 12 sites. It misses those by nearly a fifth of their range, so the shift isn't given as a value."]}, "run_times": {"this_property": ["r²SCAN single point with electric field gradients (28 atoms, 243 k-points): 2.2 min on 4 vCPUs (Intel Xeon).", "r²SCAN single point with electric field gradients on a coarser k-mesh as a check (28 atoms, 100 k-points): 37 s on 4 vCPUs (Intel Xeon).", "r²SCAN single point (28 atoms, 243 k-points): 32 s on 16 vCPUs (Intel Xeon).", "Together these used 20 vCPU-minutes."]}}